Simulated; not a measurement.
{"formula": "RbAuH2", "space_group": "I4/mcm", "property": "relaxed structure and formation energy", "method": {"name": "r²SCAN", "program": "dft", "known_error": "On compounds other than oxides and halides in our tests, it missed measured formation enthalpies by 0.06 eV per atom and volumes by 1.6% on average. Its competing phases and elements may have used any of our builds. Put on one zero, their energies agreed within 0.13 meV per atom in nine of ten, but about one magnetic run in fifty ended in another state."}, "notes": ["A learned potential took the relaxation's first steps, and DFT finished it. No distortion of lower symmetry was looked for, except any that an order of spins or orbitals brings, so the crystal may be unstable against one.", "The values with spin–orbit coupling rest on a further run, with no atom moved. All the others leave it out.", "The hull is built from a list of measured and predicted phases of these elements, in the same method. Most of those were relaxed by a learned potential and then loosely by DFT, which in a few left the potential's cell as it was.", "In our tests the cohesive energies of 22 transition metals missed by 0.4 eV per atom on average, and a compound carries its elements' errors in proportion.", "The formation energy leaves out zero-point energy, which matters with so much hydrogen.", "The formation energy is relative to bcc Rb, fcc Au and H₂ molecules.", "The gap in r²SCAN is typically 20 to 30% too narrow, by our tests."], "caution": "Some of these results are doubtful; see the notes after them.", "structure": {"cell": {"a": 6.388, "c": 7.652}, "sites": [["Rb", "4a", 0, 0, 0.25], ["Au", "4d", 0, 0.5, 0], ["H", "8h", 0.1824, 0.6824, 0]], "relaxed_in": "r²SCAN", "before_relaxation": {"source": "a calculated one, made by putting other elements into a structure from the Materials Project or the Crystallography Open Database and relaxing it with the learned potential PET-OMat", "space_group": "I4/mcm", "cell": {"a": 6.527, "c": 7.806}, "sites": [["Rb", "4a", 0, 0, 0.25], ["Au", "4d", 0, 0.5, 0], ["H", "8h", 0.18, 0.68, 0]]}}, "values": {"formation_energy_eV_per_atom": -0.311, "energy_above_hull_meV_per_atom": 0, "cohesive_energy_eV_per_atom": 2.52, "band_gap_eV": 1.79, "gap_is_direct": false, "least_direct_gap_eV": 2.75, "density_g_per_cm3": 6.05, "volume_Å3_per_atom": 19.52, "magnetic_order": "none", "formation_energy_with_spin_orbit_eV_per_atom": -0.307, "band_gap_with_spin_orbit_eV": 1.69, "least_direct_gap_with_spin_orbit_eV": 2.5, "dimensions_of_bonding": 3, "is_polar": false, "nearest_neighbours_Å": {"Au–H": 1.65, "Rb–H": 3.02}, "neighbours": {"Rb": "8 H at 3.02 Å", "Au": "2 H at 1.65 Å (180° apart)", "H": "1 Au at 1.65 Å and 4 Rb at 3.02 Å"}, "shortest_distances_of_other_pairs_Å": {"Rb–Au": 3.72, "Rb–Rb": 3.83, "Au–Au": 3.83}, "lowest_mixture_of_other_formulas": [{"formula": "RbAuH3", "space_group": "I4/mmm", "share_of_atoms": 0.781, "formation_energy_eV_per_atom": -0.244, "structure_is_from": "OQMD"}, {"formula": "Rb2Au3", "space_group": "Immm", "share_of_atoms": 0.156, "formation_energy_eV_per_atom": -0.341, "structure_is_from": "the Materials Project"}, {"formula": "RbH", "space_group": "Fm-3m", "share_of_atoms": 0.062, "formation_energy_eV_per_atom": -0.257, "structure_is_from": "the Materials Project"}], "energy_above_that_mixture_meV_per_atom": -50}, "notes_on_the_results": {"notes": ["Learned potentials relaxed some other structures of this formula and put them higher, and DFT didn't calculate them, so one may still be lower. The nearest is in space group Pnma, and is estimated to lie about 45 meV per atom higher.", "The relaxed crystal is itself among the listed phases, one from our own calculations.", "No moments survive from a start with parallel spins.", "The band gap is indirect, from a point near k = (0.29, 0, 0) to the zone-boundary point k = (0, 0, 1). The least direct gap lies at the zone-boundary point k = (0, 0, 1). Here k is in the reciprocal axes of the conventional cell."]}, "run_times": {"relaxation_and_ground_state": ["r²SCAN single point, 3 runs (8 atoms): from 5 s (75 k-points, spin-polarised) to 8 s (256 k-points) on 4 vCPUs (AMD EPYC), summing to 18 s.", "r²SCAN relaxation (8 atoms, 75 k-points, 6 steps): 6 s on 4 vCPUs (AMD EPYC).", "r²SCAN single point with band energies, 3 runs (8 atoms, 75 k-points): from 6 s (bands at 18 k-points) to 9 s (bands at 60 k-points) on 4 vCPUs (AMD EPYC), summing to 21 s.", "r²SCAN+SOC single point with band energies (8 atoms, 45 k-points, bands at 10 k-points): 8 s on 4 vCPUs (AMD EPYC).", "Together these used 3.5 vCPU-minutes."]}}